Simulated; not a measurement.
{"formula": "CeO2", "space_group": "Fm-3m", "property": "point defect", "of": {"defect": "interstitial Mg"}, "method": {"name": "r²SCAN supercell at one k-point, searched from several starting structures in PBEsol, corrected for its size, and set against HSE06's band edges, with the energies of the states that are stable or nearly so from a larger supercell of 117 atoms", "program": "VASP 6.6.1, with our DFT code for the band edges and the permittivity, and pydefect 0.10.1 for the correction", "known_error": "This sort of defect wasn't checked systematically, but donors' levels deeper than 0.1 eV were 0.4 eV from measured ones on average, and anion vacancies' 0.6 eV; formation energies were 0.5 eV off for Schottky and Frenkel pairs, nearly all in halides, and a like calculation of neutral oxygen vacancies was 0.8 eV off; those tests had no larger supercell."}, "notes": ["Charges from +2 to 0 were calculated, in a supercell of 60 atoms whose images lie 10.2 Å apart. There, at one mean-value k-point, away from Γ, VASP relaxed four defect structures with PBEsol, and then, with r²SCAN, the best at each charge that the defect held. A relaxation stops, often at its first step in the second functional, once it is predicted to gain under 4 meV more in the first or 8 meV in the second, and that gain is counted. One that runs out of steps may have up to 50 meV left. The size correction (after Kumagai and Oba) uses a static permittivity of 29.", "Only its likeliest places were calculated, so a lower one may have been missed. Only the nearest neighbours are listed, so longer bonds may be left out. HSE06 often makes so wide a gap too narrow, by a few tenths of an eV or, in the widest, by over 2 eV, so levels may lie further from one edge or both than is given, and one just inside the true gap may be missed. The edges' error also passes into the formation energies of charged states, and of those with a shallow or localised carrier.", "The remaining notes are on the crystal's structure and ground state.", "The gap in r²SCAN is typically 20 to 30% too narrow, by our tests."], "caution": "Some of these results are doubtful; see the notes after them.", "structure": {"cell": {"a": 5.438}, "sites": [["Ce", "4a", 0, 0, 0], ["O", "8c", 0.25, 0.25, 0.25]], "relaxed_in": "r²SCAN", "starting_structure": "a measured one from the Crystallography Open Database"}, "values": {"host_band_gap_eV": 3.51, "stable_charges": [2, 1, 0], "further_charges_may_be_stable": true, "transition_levels": [{"charges": "+2/+1", "above_valence_band_eV": null, "below_conduction_band_eV": null}, {"charges": "+1/0", "above_valence_band_eV": null, "below_conduction_band_eV": null}], "formation_energy_with_fermi_level_at_valence_band_top_eV": {"+2": -2.6, "+1": null, "0": null}, "formation_energy_with_fermi_level_in_mid_gap_eV": 0.92, "growth_for_these_energies": {"favours_the_defect": "most", "chemical_potentials_from_elements_at_0_K_eV": {"Mg": -2.7}, "in_equilibrium_with": ["solid Ce₁₁O₂₀ from the Materials Project", "solid MgO from the Materials Project"]}, "unpaired_electrons": {"+2": 0, "+1": 1}}, "ground_state": {"method": "r²SCAN", "program": "our DFT code", "energy_above_hull_meV_per_atom": 0, "magnetic_order": "none"}, "notes_on_the_results": {"notes": ["Aligned by the mean electrostatic potential, HSE06's valence-band top lies 0.56 eV below r²SCAN's, and its conduction-band bottom 0.79 eV above r²SCAN's, whose gap is 2.16 eV with the supercell's settings. Unless it is said below, a deep level stays put while those edges move, so its depth changes by that edge's shift.", "With r²SCAN, VASP also relaxed the states that are stable or nearly so in a larger supercell, of 117 atoms whose images lie 12.8 Å apart, and corrected them likewise. That changed their energies by 0.00 eV at +2 and −0.03 eV at +1 with the electron trapped. The results include those changes, while the structures, the relaxation that follows a capture and any other state's energy are the first cell's. Counting from the valence-band top, the first cell alone gave (+2/+1) at 3.16 eV; (+1/0) not settled. Not all of that is settled.", "It isn't known whether the defect can turn negative.", "At a charge of +2, it has 8 O at 2.25 to 2.29 Å. At a charge of +1 the defect has the localised electron. 78% of its orbital is on one Ce. The Ce's 8 bonds to O, of 2.28 to 2.43 Å, lengthen by 0.04 Å.", "From its element at 0 K, whatever else that would form, it costs 2.70 eV less.", "The following capture's numbers are only for information, and aren't settled, since the energy of one of its two charges isn't. At a charge of +1 the defect can capture a hole from the valence-band top, which frees 3.14 eV. The atoms then move, by 0.7 amu^½ Å in mass-weighted distance, and give 0.40 eV to phonons, so the emission peaks at 2.74 eV. Of that relaxation, 0.23 eV is the correction for the cell's size, mostly for the ions' polarisation beyond it. The motion and its forces are only those within the cell. By the forces that set off that motion, the phonons' mean energy is 65 meV, and so the Huang–Rhys factor is 6.1. That makes the band 0.38 eV wide at half its height in the cold, and 0.41 eV at 300 K. The two states' parabolas cross 4.7 eV up, which is the classical barrier to capture without light. Any error in HSE06's gap passes into these energies.", "Much of the conduction-band bottom lies on Ce, whose 4f levels r²SCAN misplaces, so the defect's levels are less sure than usual.", "An electron traps itself beside it by 0.38 eV, and in the perfect crystal by 0.26 eV, so the defect hardly binds it, and the energy and levels at a charge of +1 aren't counted.", "These numbers aren't settled, and are only for information. With the Fermi level at the valence-band top, the formation energy came out at 0.54 eV at a charge of +1 and 4.00 eV or less at 0. A bound isn't a run's energy, but that of the next charge with a weakly bound carrier added. A localised carrier's energy is from an orbital of the distorted cell without it, and moves with its band edge from r²SCAN to HSE06. Counted from the valence-band top, the runs put the level (+2/+1) at 3.14 eV.", "O₂ is taken as no richer than at 1000 K and 1 bar, and all else is at 0 K. With the Fermi level less than 1.30 eV above the valence-band top its energy is below zero, so it would form until it had pushed the Fermi level back.", "This defect has settled charges or levels only in r²SCAN, so no other functional confirms them.", "Across a series of dopants between the atoms in this crystal, r²SCAN, HSE06 and DD-RSH-CAM mostly agree on the trend of the levels that all three give as values. Among 6 dopants, 20 pairs of those levels have the same charges and lie at least 5% of the gap apart in some functional, and all three put 16 of these pairs in the same order. That leaves out any level that one of them doesn't settle, on which they may agree less."]}, "run_times": {"this_property": ["Our DFT code, r²SCAN single point (3 atoms, 6×6×6 k-mesh): 2 s on 4 vCPUs (AMD EPYC).", "Our DFT code, HSE06 single point with band energies (3 atoms, 6×6×6 k-mesh, bands at 4 k-points): 15 s on 16 vCPUs (AMD EPYC).", "Our DFT code, r²SCAN single point with band energies (3 atoms, 432 k-points, bands at 4 k-points): 3 s on 4 vCPUs (AMD EPYC).", "Our DFT code, r²SCAN DFPT Γ-point phonons, permittivity and Born charges with their ground state (3 atoms, 7×7×7 k-mesh, 8×8×8 k-mesh for the field's response in a reduced basis, 12×12×12 k-mesh for the sum of the electric susceptibility): 41 s on 4 vCPUs (AMD EPYC).", "pydefect, finite-size charge corrections, 9 runs: 2 to 4 s each on 4 vCPUs (AMD EPYC), summing to 21 s.", "Its runs, timed or not, include those on the perfect crystal, and any on an element, but not those behind its hull of competing phases."]}}